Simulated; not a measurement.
{"formula": "CoNb2O6", "space_group": "Pbcn", "property": "surface energy and band edges", "of": {"face": "(1 0 0)", "termination": "half a plane of Co, with O at 1.12 Å beneath it as cut"}, "method": {"name": "r²SCAN+U (U = 2.3 eV on Co) on a slab, with HSE06 for the band edges that are marked so", "program": "dft", "known_error": "Magnets with a gap are untested, and on ten faces of other crystals ionisation energies were on average 0.8 eV too low in r²SCAN and 0.4 eV off in HSE06, and up to 1.7 and 1.1 too low. No slab in those tests had a U."}, "notes": ["The slab was started in the crystal's magnetic order, and no other was tried at the face.", "The band edges are the crystal's own, and leave out the face's states in the gap.", "The moments are sizes, for each element's outermost atoms, however deep those lie. Each is within a sphere whose radius is about 0.4 of its atom's shortest bond, so a change in that bond at the face changes the value by that alone.", "The cut leaves half of one plane on each side, and a face that ends in a whole plane can have very different values.", "The cut breaks 20.7 Co–O (2.07 to 2.11 Å) bonds per nm², for the two new faces together.", "The slab is bare and stoichiometric. A learned potential (PET-OMat) chose its cut and starting positions, from which r²SCAN+U relaxed it, with its middle held. A reconstruction may have been missed.", "The remaining notes are on the crystal's structure and ground state.", "In our tests on oxides, the gap in r²SCAN with a U missed measured ones by 0.5 eV on average, and was about as often too wide as too narrow.", "r²SCAN+U can choose the wrong magnetic order, or give one to a crystal that really has none."], "caution": "Some of these results are doubtful; see the notes after them.", "values": {"surface_energy_J_per_m2": 1.14, "ionisation_energy_eV": 5.44, "electron_affinity_eV": 2.56, "ionisation_energy_hse06_eV": 5.83, "electron_affinity_hse06_eV": 2.19, "gap_at_face_eV": 2.65, "empty_surface_states_below_conduction_bottom_eV": 0.23, "tensile_surface_stress_averaged_over_directions_N_per_m": -2.6, "outer_atoms_move_out_from_slab_middle_A": {"Co": -0.55}, "moment_within_spheres_of_topmost_atoms_μB": {"Co": 2.39}, "their_moment_within_spheres_in_the_crystal_μB": {"Co": 2.61}}, "structure": {"cell": {"a": 14.157, "b": 5.744, "c": 5.046}, "sites": [["Co", "4c", 0, 0.1588, 0.25], ["Nb", "8d", 0.1598, 0.3188, 0.7482], ["O", "8d", 0.0789, 0.1188, 0.907], ["O", "8d", 0.0958, 0.3947, 0.425], ["O", "8d", 0.2445, 0.3753, 0.0773]], "relaxed_in": "r²SCAN+U (U = 2.3 eV on Co)", "starting_structure": "a measured one from the Crystallography Open Database", "slab": {"atoms": 72, "thickness_A": 28.3, "surface_cell": {"a": 5.05, "b": 5.74, "gamma": 90.0}}}, "ground_state": {"method": "r²SCAN+U", "program": "dft", "energy_above_hull_meV_per_atom": 0, "magnetic_order": "ferromagnetic", "kind_of_order_is_decided_in_this_method": false}, "notes_on_the_results": {"notes": ["In HSE06 the crystal and the slab may have their open shells in different states, so its band edges are less sure.", "In the slab's middle, the orbitals that have a U started from the crystal's own filling. Near its faces they went on from a thinner slab's, which had started from that too. The free atoms were slightly shaken. Some or all of the outer Co ions ended in another filling than the crystal's. The outer ions' other fillings weren't searched, and one may lie lower.", "The remaining notes are on the crystal's structure and ground state.", "The magnetic order is undecided, since the lowest states are too close to rank with confidence.", "The gap depends on the order: in r²SCAN+U and on the same k-points, another state, with opposed spins and no net moment, has a gap that is 0.14 eV wider."]}, "run_times": {"this_property": ["The learned potential PET-OMat, first guess at the structure, which DFT may not use (36 atoms): 10 s on 4 vCPUs (Intel Xeon).", "The learned potential PET-OMat, screening and relaxations of candidate slabs, 5 runs: from 2.0 min (at most 96 atoms, 1 face) to 18 min (at most 200 atoms, 10 faces) on 16 vCPUs (AMD EPYC), summing to 32 min.", "r²SCAN+U relaxation in a fixed cell, 9 runs (spin-polarised): from 57 s (36 atoms, 40 k-points, 7 steps) to 9.7 min (108 atoms, 8 k-points, cell with vacuum, 7 steps) on 16 vCPUs (AMD EPYC), summing to 40 min.", "r²SCAN+U single point, 12 runs (spin-polarised): from 15 s (36 atoms, 40 k-points) to 2.2 min (108 atoms, 8 k-points, cell with vacuum) on 16 vCPUs (AMD EPYC), summing to 12 min.", "r²SCAN+U single point with band energies, 3 runs (spin-polarised, cell with vacuum): from 4.7 min (72 atoms, 16 k-points, bands at 38 k-points) to 6.4 min (108 atoms, 8 k-points, bands at 22 k-points) on 16 vCPUs (AMD EPYC), summing to 17 min.", "r²SCAN+U single point with band energies (36 atoms, 18 k-points, bands at 1 k-point, spin-polarised): 34 s on 4 vCPUs (AMD EPYC).", "HSE06 single point with band energies (36 atoms, 18 k-points, bands at 3 k-points, spin-polarised): 51 s on 16 vCPUs (AMD EPYC).", "HSE06 single point, 2 runs (spin-polarised, cell with vacuum): 74 min (36 atoms, 9 k-points) and 4.5 h (72 atoms, 3 k-points) on 16 vCPUs (AMD EPYC).", "HSE06 single point (72 atoms, 3 k-points, spin-polarised, cell with vacuum): 80 min on 32 vCPUs (Intel Xeon).", "Together these used 161 vCPU-hours.", "These runs were for 3 cuts of its faces together."]}}